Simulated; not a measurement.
{"formula": "Te", "space_group": "P3_121", "property": "relaxed structure and ground state", "method": {"name": "r²SCAN", "program": "ABINIT 10.8.3", "in_general": "The crystal is relaxed with density functional theory in ABINIT, a plane-wave PAW code, using r²SCAN, a meta-GGA functional, with spin. DFT starts from a learned potential's guess (PET-MAD or PET-OMat) where that lies near the starting structure, and from the starting structure too where the guess goes far. A few collinear magnetic orders are tried wherever a moment survives, and the relaxation keeps the starting symmetry unless such an order lowers it. All this is at 0 K, for perfectly ordered crystals, without zero-point energy, spin–orbit coupling, a Hubbard U or long-range dispersion forces. ABINIT's PAW files are the JTH set, which was made with PBE.", "caveats": ["Spin–orbit coupling, which is left out, may narrow or close this gap. In our tests on 257 tellurides, pooled over methods from PBE and r²SCAN to hybrids and G₀W₀, it took 0.2 eV off the gap in the median, and up to 0.6."]}, "values": {"volume_Å3_per_atom": 35.45, "density_g_per_cm3": 5.98, "formation_energy_eV_per_atom": -0.002, "band_gap_eV": 0.43, "least_direct_gap_eV": 0.45, "magnetic_order": "none"}, "structure": {"cell": {"a": 4.552, "c": 5.927}, "sites": [["Te", "3a", 0.2609, 0, "1/3"]], "relaxed_in": "r²SCAN", "starting_structure": "a measured one from the Crystallography Open Database", "before_relaxation": {"space_group": "P3_121", "cell": {"a": 4.457, "c": 5.929}, "sites": [["Te", "3a", 0.2633, 0, "1/3"]]}}, "measured": ["Measured at an unlisted temperature: a = 4.457 Å and c = 5.929 Å (Cherin and Unger, Acta Crystallographica 23, 670, 1967; COD 2310839). The relaxed volume is 4.3% larger. In the measured cell, the relaxed fractional coordinates put every atom within 0.02 Å of its measured place."], "notes_on_the_results": {"notes": ["Relaxed Te: space group P3_121, 3 atoms in the primitive cell, 35.45 Å³ per atom, 5.98 g/cm³", "Neighbours: Te has 2 Te at 2.85 Å (103° apart).", "The strongest bonds, judged by their lengths, form chains, and the shortest contact between those is Te–Te at 3.55 Å.", "Formation energy: −0.002 eV per atom, from trigonal Te (space group P3_121).", "Magnetism: no moments survive from a start with parallel spins.", "Band gap (r²SCAN): 0.43 eV, indirect, from a point near k = (0.33, 0.33, 0.47) to H. At their nearest, the two edges' k-points lie 0.03 Å⁻¹ apart. The least direct gap is 0.45 eV, at a point near k = (0.33, 0.33, 0.49). Spin–orbit coupling, which is left out, may narrow or close this gap. In our tests on 257 tellurides, pooled over methods from PBE and r²SCAN to hybrids and G₀W₀, it took 0.2 eV off the gap in the median, and up to 0.6. Here k is in the reciprocal axes of the conventional cell."]}, "run_times": {"this_calculation": ["ABINIT, r²SCAN single point (3 atoms, 48 k-points, spin-polarised, light settings): 38 s on 16 vCPUs (AMD EPYC).", "The learned potential PET-OMat, finite-difference Hessian to precondition DFT's relaxation, 2 runs (3 atoms): 8 to 16 s each on 4 vCPUs (AMD EPYC).", "ABINIT, r²SCAN relaxation, 2 runs (3 atoms): 88 s (48 k-points, 3 steps) and 4.0 min (240 k-points, 4 steps) on 16 vCPUs (AMD EPYC).", "ABINIT, r²SCAN single point with band energies (3 atoms, 240 k-points, bands at 156 k-points): 2.0 min on 16 vCPUs (AMD EPYC).", "Together these used 2.2 vCPU-hours."]}}